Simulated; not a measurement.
{"formula": "Co3OF5", "space_group": "P-1", "property": "magnetic ground state among collinear orders", "method": {"name": "r²SCAN+U (U = 2.3 eV on Co)", "program": "dft", "known_error": "On oxides and halides with a U in our tests, it told rightly whether a magnet has a net moment or is an antiferromagnet in 158 of 184, missed measured ordered moments by 0.3 μB on average, and gave an order to 10 of 11 that really have none. Its competing phases and elements may have used any of our builds. Put on one zero, their energies agreed within 0.13 meV per atom in nine of ten, but about one magnetic run in fifty ended in another state."}, "notes": ["The moments are spins alone, and a site's is that within a sphere whose radius is about 0.4 of its atom's shortest bond.", "A label such as Co1 counts that element's sites, in the structure's order.", "In our tests on five chlorides and bromides, the gap in r²SCAN with a U was up to 1.5 eV too narrow. We have tested no fluoride, whose gap may be several eV too narrow."], "caution": "Some of these results are doubtful; see the notes after them.", "values": {"magnetic_order": "ferrimagnetic", "kind_of_order_is_decided_in_this_method": true, "net_moment_μB_per_formula_unit": 1.0, "magnetisation_T": 0.11, "site_moments_μB": {"Co1": -2.53, "Co2": 2.6, "Co3": -2.56, "Co4": 2.79, "O": 0.36, "F3": 0.05, "F4": 0.05, "F5": 0.06}, "list_of_orders": [{"order": "the ground state's order (spins opposed in none of the Co1–Co3 pairs at 3.11 Å, none of the Co2–Co4 pairs at 3.12 Å, none of the Co4–Co4 pairs at 3.17 Å, all of the Co3–Co4 pairs at 3.37 Å, all of the Co1–Co4 pairs at 3.44 Å, all of the Co2–Co3 pairs at 3.68 Å, all at 3.70 Å and all of the Co1–Co4 pairs at 3.71 Å)", "energy_meV_per_magnetic_atom": -36}, {"order": "spins opposed in none of the Co1–Co3 pairs at 3.11 Å, none of the Co2–Co4 pairs at 3.12 Å, all of the Co4–Co4 pairs at 3.17 Å, all of the Co3–Co4 pairs at 3.37 Å, all of the Co1–Co4 pairs at 3.44 Å, all of the Co2–Co3 pairs at 3.68 Å, all at 3.70 Å and all of the Co1–Co4 pairs at 3.71 Å", "energy_meV_per_magnetic_atom": -32}, {"order": "spins opposed in none of the Co1–Co3 pairs at 3.11 Å, all of the Co2–Co4 pairs at 3.12 Å, none of the Co4–Co4 pairs at 3.17 Å, all of the Co3–Co4 pairs at 3.37 Å, all of the Co1–Co4 pairs at 3.44 Å, none of the Co2–Co3 pairs at 3.68 Å, none at 3.70 Å and all of the Co1–Co4 pairs at 3.71 Å", "energy_meV_per_magnetic_atom": -31}, {"order": "spins opposed in all of the Co1–Co3 pairs at 3.11 Å, all of the Co2–Co4 pairs at 3.12 Å, none of the Co4–Co4 pairs at 3.17 Å, all of the Co3–Co4 pairs at 3.37 Å, none of the Co1–Co4 pairs at 3.44 Å, none of the Co2–Co3 pairs at 3.68 Å, none at 3.70 Å and none of the Co1–Co4 pairs at 3.71 Å", "energy_meV_per_magnetic_atom": -15.5}, {"order": "parallel spins", "energy_meV_per_magnetic_atom": 0}]}, "structure": {"cell": {"a": 4.669, "b": 5.596, "c": 7.786, "alpha": 87.65, "beta": 88.68, "gamma": 88.23}, "sites": [["Co", "1a", 0, 0, 0], ["Co", "1e", 0.5, 0.5, 0], ["Co", "2i", 0.0124, 0.3242, 0.6639], ["Co", "2i", 0.4706, 0.8538, 0.6782], ["O", "2i", 0.2045, 0.0337, 0.7697], ["F", "2i", 0.1958, 0.6992, 0.103], ["F", "2i", 0.2098, 0.3617, 0.4268], ["F", "2i", 0.3016, 0.2036, 0.1066], ["F", "2i", 0.3077, 0.5388, 0.7621], ["F", "2i", 0.307, 0.8685, 0.4364]], "relaxed_in": "r²SCAN+U (U = 2.3 eV on Co)", "starting_structure": "a calculated one from the Materials Project"}, "ground_state": {"method": "r²SCAN+U", "program": "dft", "energy_above_hull_meV_per_atom": 49}, "notes_on_the_results": {"notes": ["By their coarse meshes of k-points, the list's energies can be several meV off.", "Another structure of this formula, one from the Materials Project in space group Pmn2_1, lies 6 meV per atom below the crystal.", "Spins are parallel out to 3.17 Å, and opposed in all of the Co3–Co4 pairs at 3.34 Å and in all of the Co1–Co4 pairs at 3.40 Å.", "This is the lowest state found from 45 collinear starts. The list's distances and energies, per Co, are from rougher runs with fewer k-points, on the structure relaxed from parallel spins. With the two compared states relaxed and with the full k-points, this state lies 56 meV per Co below parallel spins. The list leaves out further states, from −28 up.", "The electrons with a U may settle in several states, and this is the lowest that a search found in this cell."]}}